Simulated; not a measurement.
{"formula": "Ta5Nb6Au", "space_group": "Immm", "property": "Mössbauer parameters", "of": {"nucleus": "197Au"}, "method": {"name": "r²SCAN", "program": "dft", "known_error": "Those of linear gold(I) were 11 to 38% too small, and those of square-planar gold(III) up to 1.9 mm/s off, most of all where the measured one is near zero."}, "notes": ["Spin–orbit coupling is left out, which can move the gradients at and beside Ta and Au. In our tests it moved some heavy elements' by next to nothing, and Bi's in Bi₂Se₃ by over half.", "Where the asymmetry is near 1, the signs and Vzz's axis say little.", "The line was fitted to shifts from −1.47 to +2.45 mm/s, so one outside that range may be further off."], "structure": {"cell": {"a": 4.731, "b": 6.587, "c": 13.793}, "sites": [["Ta", "2a", 0, 0, 0], ["Ta", "4i", 0, 0, 0.3333], ["Ta", "4j", 0.5, 0, 0.1661], ["Nb", "4h", 0, 0.2561, 0.5], ["Nb", "8l", 0, 0.2456, 0.1692], ["Au", "2d", 0.5, 0, 0.5]], "relaxed_in": "r²SCAN", "starting_structure": "a calculated one from the Alexandria database"}, "values": {"sites": {"Au": {"isomer_shift_mm_per_s": null, "quadrupole_splitting_mm_per_s": -0.3, "Vzz_1e21_V_per_m2": -2.51, "asymmetry": 0.94, "Vzz_axis": "along a"}}}, "ground_state": {"method": "r²SCAN", "program": "dft", "energy_above_hull_meV_per_atom": 31, "magnetic_order": "none"}, "notes_on_the_results": {"notes": ["The parameters are for atoms at rest. Velocities are for the γ ray of 77.3 keV. The splitting has the sign of eQVzz, for the ground level's tabulated quadrupole moment Q of +547 mb (Stone, IAEA, INDC(NDS)-0833, 2021).", "At Au the isomer shift comes out as +4.34 mm/s.", "At Au, a coarser mesh of k-points changes the quadrupole splitting by 0.04 mm/s.", "By Löwdin's projections in the DFT code, Au's d orbitals hold 9.41 electrons, and dxy + dx²−y² − (dxz + dyz)/2 − dz² is −0.01, with z along the axis of Vzz. These counts move charge from anions to cations, so they compare only between sites with like neighbours, and to about 0.03 electron. A positive imbalance makes Vzz more positive, but uneven p orbitals, which aren't counted, often outweigh it.", "The isomer shift is against a source in Pt, from the density at the nucleus by a straight line that is fitted to the measured shifts of 12 sites. It misses those by nearly a fifth of their range, so the shift isn't given as a value."]}, "run_times": {"this_property": ["r²SCAN single point with electric field gradients (12 atoms, 1,024 k-points): 3.1 min on 4 vCPUs (Intel Xeon).", "r²SCAN single point with electric field gradients on a coarser k-mesh as a check (12 atoms, 432 k-points): 68 s on 4 vCPUs (Intel Xeon).", "r²SCAN single point (12 atoms, 432 k-points): 13 s on 16 vCPUs (AMD EPYC).", "Together these used 20 vCPU-minutes."]}}